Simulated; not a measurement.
{"material": "amorphous Zn₆₁In₃₂Al₇ oxide", "family": "amorphous oxide semiconductors", "design": {"base": "Zn", "second": "Al", "second_percent": 7, "third": "In", "third_percent": 32, "fourth": null, "fourth_percent": 0}, "nominal_atomic_percent": {"Al": 3.19, "In": 14.58, "O": 54.44, "Zn": 27.79}, "method": "One cell of this glass, which learned potentials quenched from the melt and DFT then relaxed. One cell's values scatter about the glass's. Springs kept the hot anions from pairing. So fast a quench leaves more disorder than a real glass has, and the composition may really crystallise or unmix. VASP then calculated the cells in r²SCAN+rVV10 at one k-point, without spin. A cell counts as relaxed if no force is over 0.15 eV/Å. A learned potential proposes how the ions follow a strain or a field, and directions in which it slides are pinned. That can leave one cell's modulus a fifth too high. The moduli are Voigt's averages, an upper bound. Neighbours are counted within 1.32 times the cation's usual distance to its three nearest anions, and their means are over the cations. The mean bond length averages each kind of bond's median. The formation energy is from the elements' crystals and molecules, whose runs had their own cutoff and k-meshes, with no correction. The electrons' responses are plain r²SCAN's. ε∞ is from our DFT code, by perturbation theory on a 3×3×3 mesh, with the cells as VASP had relaxed them. The ions' part of κ is VASP's, with Born charges from a finite field at one k-point. The spectrum is VASP's, of independent electrons on a 3×3×3 mesh, with the empty bands raised by HSE06's shift. Tauc's line is fitted where α is 30,000 to 200,000 per cm, and no gap is given where it ends well below the cells' lowest transitions. The index is at 633 nm, from our DFT code's ε∞, with that spectrum's dispersion.", "check_against_measurements": {"summary": "Against measurements on dense films and bulk glasses of oxides and oxynitrides, this method's mean error, and its root-mean-square error in a change, were: density 1% low and 5% (45 cases); Young's modulus 18% low and 21% (29 cases); index 1% high and 3% (34 cases); dielectric constant κ 3% low and 37% (76 cases); Tauc gap 13% low and 23% (31 cases, and 1 with no value). Over amorphous materials of all sorts, they were 1% high and 2% for 50 bond lengths, and 1% high and 13% for 53 coordination numbers. No formation energy or thermal conductivity was compared. Those cases had ε∞ from VASP's finite field at one k-point, so the index and κ with our DFT code's ε∞ haven't been compared with measurements.", "properties": {"density": {"bar": "met", "least_change_taken_as_resolved": "12%"}, "Young's modulus": {"bar": "missed, with an error in a change of 21% (23% among films), against a bar of 11% and 64% for predicting no change", "least_change_taken_as_resolved": "26%"}, "refractive index": {"bar": "missed, with an error in a change of 4.1% among films, against a bar of 3.5% and 19% for predicting no change", "least_change_taken_as_resolved": "7%"}, "dielectric constant κ": {"bar": "missed, with an error in a change of 37% (45% among films), against a bar of 15% and 90% for predicting no change", "least_change_taken_as_resolved": "57%"}, "mean bond length": {"bar": "missed, with an error in a change of 2.7% among films, against a bar of 2% and 22% for predicting no change", "least_change_taken_as_resolved": "4%"}, "mean coordination number": {"bar": "missed, with an error in a change of 13% (15% among films), against a bar of 10% and 69% for predicting no change", "least_change_taken_as_resolved": "17%"}}}, "atoms_in_the_cell": {"Al": 4, "In": 14, "O": 55, "Zn": 28}, "density_g_per_cm3": 5.91, "youngs_modulus_gpa": 107.116, "mean_coordination": 4.63, "mean_bond_length_angstrom": 2.043, "formation_energy_ev_per_atom": -1.787, "static_dielectric_constant": 14.007, "refractive_index": 2.112, "bulk_modulus_gpa": 110.708, "shear_modulus_gpa": 40.006, "electronic_dielectric_constant": 4.217, "hse06_gap_between_levels_at_gamma_ev": 2.428, "failures": [], "structure_from_the_learned_potential": {"cubic_cell_side_angstrom": 10.781, "positions_angstrom": {"Al": [[9.459, 4.175, 7.241], [0.014, 8.743, 2.23], [5.788, 5.014, 8.17], [1.627, 10.284, 7.038]], "In": [[5.492, 8.838, 0.413], [2.966, 3.569, 2.379], [2.39, 0.184, 2.363], [8.424, 6.621, 1.321], [8.192, 3.607, 2.592], [9.197, 9.296, 10.502], [5.536, 3.809, 5.37], [10.533, 1.67, 1.227], [0.471, 5.335, 2.073], [3.017, 7.365, 2.059], [3.762, 2.422, 7.732], [5.458, 0.766, 2.834], [1.49, 4.584, 7.302], [6.409, 10.696, 5.648]], "O": [[2.217, 9.433, 8.493], [2.754, 5.467, 1.166], [1.022, 3.413, 1.086], [7.154, 1.849, 2.365], [1.873, 8.978, 5.865], [8.986, 3.122, 0.598], [8.373, 10.74, 9.228], [6.02, 0.468, 7.593], [9.853, 2.306, 3.297], [5.639, 3.336, 7.511], [3.222, 9.167, 1.047], [6.816, 9.998, 3.702], [5.241, 8.905, 9.181], [5.303, 1.691, 4.887], [7.578, 3.797, 4.701], [4.556, 4.594, 3.663], [7.4, 5.208, 8.887], [6.525, 2.358, 10.107], [10.477, 4.737, 8.562], [10.682, 10.635, 6.959], [6.962, 6.987, 4.407], [1.595, 4.624, 3.663], [8.592, 0.511, 5.135], [7.579, 8.42, 7.157], [4.971, 9.162, 6.233], [0.515, 10.16, 3.172], [1.493, 0.562, 0.575], [1.703, 6.311, 6.092], [5.502, 5.764, 6.61], [9.76, 7.976, 8.763], [1.915, 6.356, 8.861], [3.997, 1.902, 1.66], [3.171, 3.716, 6.125], [7.53, 8.03, 0.029], [0.306, 8.743, 0.472], [8.617, 2.599, 7.439], [4.749, 5.242, 9.563], [2.401, 3.525, 8.952], [9.093, 0.133, 1.251], [9.274, 5.419, 3.006], [10.759, 1.892, 9.643], [5.89, 0.005, 0.859], [3.817, 10.469, 3.745], [10.178, 5.86, 0.352], [2.088, 1.939, 3.645], [5.148, 7.138, 1.601], [3.697, 7.186, 4.037], [0.993, 7.382, 2.877], [3.664, 1.051, 9.321], [8.899, 5.684, 6.582], [10.701, 3.516, 6.097], [7.043, 5.019, 1.274], [9.795, 8.479, 5.142], [2.807, 0.763, 6.724], [9.114, 8.299, 2.36]], "Zn": [[9.741, 1.083, 8.262], [7.567, 3.992, 10.371], [10.494, 3.812, 10.245], [0.729, 7.538, 4.915], [0.136, 6.648, 9.522], [3.616, 8.916, 4.907], [6.892, 9.642, 8.519], [2.227, 7.652, 7.502], [6.071, 7.539, 6.195], [8.396, 0.477, 3.113], [10.368, 10.398, 4.892], [8.797, 2.389, 5.372], [4.232, 10.167, 8.138], [7.599, 1.117, 0.405], [3.343, 1.356, 4.972], [0.614, 3.033, 4.345], [5.456, 5.673, 0.424], [8.387, 5.68, 4.785], [8.274, 6.765, 8.117], [5.444, 6.376, 3.436], [8.103, 8.504, 3.995], [2.998, 5.43, 4.849], [6.946, 2.012, 8.247], [4.87, 1.482, 10.734], [1.886, 9.575, 10.412], [2.865, 5.135, 10.019], [1.895, 1.854, 9.931], [9.512, 8.882, 7.038]]}}, "structure_relaxed_by_dft": {"cubic_cell_side_angstrom": 10.754, "positions_angstrom": {"Al": [[9.425, 4.172, 7.23], [0.021, 8.721, 2.213], [5.762, 5.003, 8.151], [1.619, 10.275, 7.019]], "In": [[5.474, 8.812, 0.408], [2.968, 3.559, 2.382], [2.394, 0.19, 2.343], [8.379, 6.601, 1.333], [8.159, 3.59, 2.595], [9.174, 9.274, 10.483], [5.527, 3.788, 5.353], [10.51, 1.666, 1.23], [0.468, 5.328, 2.08], [3.021, 7.354, 2.061], [3.758, 2.414, 7.712], [5.451, 0.751, 2.82], [1.487, 4.58, 7.289], [6.41, 10.646, 5.642]], "O": [[2.206, 9.411, 8.46], [2.77, 5.453, 1.175], [1.02, 3.414, 1.099], [7.144, 1.827, 2.358], [1.848, 8.981, 5.831], [8.964, 3.117, 0.611], [8.339, 10.736, 9.234], [6.0, 0.466, 7.576], [9.824, 2.286, 3.312], [5.624, 3.331, 7.487], [3.228, 9.149, 1.036], [6.786, 9.948, 3.685], [5.219, 8.844, 9.15], [5.308, 1.672, 4.875], [7.56, 3.785, 4.695], [4.559, 4.565, 3.64], [7.37, 5.215, 8.871], [6.5, 2.368, 10.085], [10.448, 4.736, 8.545], [10.649, 10.63, 6.939], [6.954, 6.962, 4.395], [1.595, 4.616, 3.665], [8.564, 0.48, 5.131], [7.555, 8.45, 7.108], [4.94, 9.145, 6.228], [0.523, 10.141, 3.146], [1.481, 0.562, 0.57], [1.697, 6.3, 6.085], [5.459, 5.756, 6.593], [9.722, 7.982, 8.739], [1.91, 6.351, 8.845], [3.988, 1.892, 1.654], [3.165, 3.713, 6.104], [7.507, 8.009, 0.027], [0.314, 8.714, 0.458], [8.588, 2.6, 7.411], [4.726, 5.191, 9.549], [2.389, 3.51, 8.921], [9.083, 0.122, 1.253], [9.253, 5.4, 3.002], [10.723, 1.891, 9.625], [5.883, 0.003, 0.839], [3.816, 10.427, 3.717], [10.141, 5.856, 0.359], [2.084, 1.927, 3.633], [5.146, 7.126, 1.607], [3.696, 7.16, 4.037], [1.0, 7.364, 2.863], [3.65, 1.031, 9.289], [8.87, 5.685, 6.58], [10.678, 3.506, 6.098], [7.006, 4.995, 1.3], [9.782, 8.456, 5.122], [2.792, 0.779, 6.703], [9.094, 8.279, 2.347]], "Zn": [[9.706, 1.097, 8.236], [7.547, 3.994, 10.35], [10.477, 3.822, 10.23], [0.732, 7.511, 4.895], [0.124, 6.64, 9.495], [3.597, 8.892, 4.892], [6.871, 9.624, 8.523], [2.221, 7.64, 7.472], [6.048, 7.522, 6.171], [8.374, 0.441, 3.099], [10.365, 10.379, 4.866], [8.788, 2.367, 5.34], [4.229, 10.119, 8.095], [7.589, 1.109, 0.386], [3.35, 1.344, 4.952], [0.623, 3.022, 4.351], [5.419, 5.646, 0.439], [8.391, 5.671, 4.778], [8.231, 6.781, 8.102], [5.446, 6.346, 3.426], [8.095, 8.479, 3.999], [3.005, 5.418, 4.843], [6.929, 2.007, 8.23], [4.853, 1.484, 10.696], [1.894, 9.552, 10.372], [2.843, 5.121, 10.005], [1.884, 1.825, 9.876], [9.495, 8.883, 7.009]]}}, "run_times": ["r²SCAN response to a field in our DFT code, 4 runs (101 atoms): 27 to 31 s each on one H100."]}